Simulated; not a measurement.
{"formula": "C10H14Cd2Cl4CuN4O8", "space_group": "P-1", "property": "refractive index and optical absorption", "method": {"name": "r²SCAN+rVV10 by independent particles, moved to HSE06's gap, without excitons, local fields, phonons or spin–orbit coupling", "program": "dft", "known_error": "We have no test on magnets, and in our tests on 54 other crystals with direct gaps over 1.2 eV, it missed the refractive index measured below the gap by 3% on average."}, "notes": ["The onsets share the error of HSE06's gap. In our tests on nine magnetic oxides of copper, HSE06's gap was always wider than the measured one, by 1.4 eV on average.", "The remaining notes are on the crystal's structure and ground state.", "r²SCAN binds monovalent Cu in oxides too weakly against divalent Cu and the metal, by about 0.1 eV for each Cu atom in our test against measurement. So it makes Cu₂O unstable against CuO and Cu, though the real one is stable.", "Without a U, the gap in r²SCAN+rVV10 of a compound with moments on an open d shell can be several times too narrow.", "r²SCAN+rVV10 can choose the wrong magnetic order, or give one to a crystal that really has none."], "caution": "Some of these results are doubtful; see the notes after them.", "structure": {"cell": {"a": 6.649, "b": 7.975, "c": 10.29, "alpha": 75.96, "beta": 74.68, "gamma": 86.93}, "sites": [["Cu", "1a", 0, 0, 0], ["Cd", "2i", 0.2884, 0.4933, 0.4123], ["C", "2i", 0.0021, 0.7403, 0.8653], ["C", "2i", 0.0467, 0.3581, 0.2165], ["C", "2i", 0.1613, 0.6894, 0.9468], ["C", "2i", 0.2539, 0.0673, 0.1816], ["C", "2i", 0.3035, 0.1675, 0.262], ["O", "2i", 0.1696, 0.7859, 0.0283], ["O", "2i", 0.2666, 0.5586, 0.9369], ["O", "2i", 0.2918, 0.093, 0.8072], ["O", "2i", 0.4539, 0.6491, 0.1811], ["N", "2i", 0.1023, 0.1153, 0.1182], ["N", "2i", 0.2001, 0.3122, 0.2787], ["H", "2i", 0.0365, 0.5242, 0.7699], ["H", "2i", 0.2316, 0.1464, 0.7308], ["H", "2i", 0.3358, 0.9498, 0.1678], ["H", "2i", 0.3777, 0.1855, 0.8126], ["H", "2i", 0.351, 0.6872, 0.1268], ["H", "2i", 0.4282, 0.1305, 0.3128], ["H", "2i", 0.4514, 0.4294, 0.8656], ["Cl", "2i", 0.017, 0.2969, 0.6191], ["Cl", "2i", 0.4034, 0.6982, 0.5436]], "relaxed_in": "r²SCAN+rVV10", "starting_structure": "a measured one from the Crystallography Open Database"}, "values": {"refractive_index_at_long_wavelengths": 1.67, "electronic_permittivity": 2.79, "refractive_index_at_589_nm": 1.69, "refractive_index_at_589_nm_by_polarisation": {"at 58° from c": 1.52, "at 34° from c": 1.75, "at 45° from a": 1.79}, "birefringence_at_long_wavelengths": 0.253, "birefringence_at_589_nm": 0.271, "abbe_number": 39, "onset_of_direct_absorption_at_1_per_μm_eV": 4.84, "onset_above_band_gap_eV": 0.99, "onset_of_direct_absorption_at_10_per_μm_eV": 5.38, "direct_absorption_at_589_nm_per_μm": 0, "efficiency_of_an_ideal_solar_cell_0.5_μm_thick_by_direct_absorption_percent": 0.0}, "ground_state": {"method": "r²SCAN+rVV10", "program": "dft", "energy_above_hull_meV_per_atom": 169, "magnetic_order": "ferromagnetic", "kind_of_order_is_decided_in_this_method": false}, "notes_on_the_results": {"notes": ["Every transition is moved up by 2.31 eV, which makes the least direct gap 3.90 eV, as in HSE06. The band gap in HSE06 is 3.85 eV, and without phonons nothing is absorbed between the two.", "The transition across r²SCAN+rVV10's least direct gap, at Γ, is forbidden or nearly so: its Kane energy 2|p|²/m is under 0.01 eV. The first transition at that point whose mean Kane energy is 1 eV or more lies 2.98 eV higher.", "Direct absorption that is under 1 per μm, but can still matter in a thick piece, begins at the least direct gap of 3.90 eV.", "Some polarisation reaches 1 per μm at 4.30 eV, but from 4.48 to 4.66 eV none does, and only at 5.35 eV do they all. The first polarisation lies at 48° from a and the last at 52° from c, 20° apart. In between, the strongest absorption falls back to 0.26 per μm, at 4.62 eV.", "Up to 11 eV, the mean ε₂, smoothed, has 5 peaks, of which the lowest in energy and the most prominent are 2.2 at 6.6 eV, 2.0 at 8.6 eV, 2.7 at 9.5 eV and 2.4 at 10.2 eV.", "The shift exceeds the gap that it corrects, so the strength of the absorption near the edge is uncertain. Where that absorption is strong, the index is uncertain too, even at long wavelengths. In a magnet one shift for all transitions is crude, and those within an ion's own shell, which colour many such crystals, are missing. Local fields would lower the index and the absorption most for light polarised perpendicular to its layers. In our tests on four layered semiconductors, that index less the one within the layers was 0.2 to 0.6 too high, so a large birefringence may be half the real one, and a small one many times too small or of the wrong sign.", "A weaker band lies below the main absorption, and the onset at 1 per μm may be either's.", "The remaining notes are on the crystal's structure and ground state.", "The magnetic order is undecided, since the lowest states are too close to rank with confidence."]}, "run_times": {"this_property": ["HSE06 single point with band energies (43 atoms, 18 k-points, bands at 6 k-points, spin-polarised): 57 s on 32 vCPUs (AMD EPYC).", "r²SCAN+rVV10 single point with independent-particle optics, 2 runs (43 atoms, 96 k-points, spin-polarised): 2.1 min (1 k-point for the optics, 59 empty bands) and 43 min (116 empty bands) on 16 vCPUs (AMD EPYC).", "Together these used 13 vCPU-hours."]}}